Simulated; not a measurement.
{"formula": "Cs2SiCl6", "space_group": "Fm-3m", "property": "refractive index and optical absorption", "method": {"name": "r²SCAN+rVV10 by independent particles, moved to HSE06's gap, without excitons, local fields, phonons or spin–orbit coupling", "program": "dft", "known_error": "In our tests on 54 crystals with direct gaps over 1.2 eV, it missed the refractive index measured below the gap by 3% on average, while Abbe numbers were about a quarter too high, and absorption near the edge was often only half the measured."}, "notes": ["The onsets rest on HSE06's gap, which is too narrow in such halides, and leave out excitons, which lower a real edge and so take back part of that error. In our tests on five, that gap lay from 1.5 eV under the measured edge of absorption to 0.3 above it.", "The remaining notes are on the crystal's structure and ground state.", "The gap of a halide in r²SCAN+rVV10 is typically 25 to 35% too narrow, by our tests."], "structure": {"cell": {"a": 10.085}, "sites": [["Cs", "8c", 0.25, 0.25, 0.25], ["Si", "4a", 0, 0, 0], ["Cl", "24e", 0.2213, 0, 0]], "relaxed_in": "r²SCAN+rVV10", "starting_structure": "a calculated one, made by putting other elements into a structure from the Materials Project or the Crystallography Open Database and relaxing it with the learned potential PET-OMat"}, "values": {"refractive_index_at_long_wavelengths": 1.72, "electronic_permittivity": 2.97, "refractive_index_at_589_nm": 1.74, "abbe_number": 50, "onset_of_direct_absorption_at_1_per_μm_eV": 5.13, "onset_above_band_gap_eV": 0.51, "onset_of_direct_absorption_at_10_per_μm_eV": 7.97, "direct_absorption_at_589_nm_per_μm": 0, "efficiency_of_an_ideal_solar_cell_0.5_μm_thick_by_direct_absorption_percent": 0.0}, "ground_state": {"method": "r²SCAN+rVV10", "program": "dft", "energy_above_hull_meV_per_atom": 0, "magnetic_order": "none"}, "notes_on_the_results": {"notes": ["Every transition is moved up by 0.90 eV, which makes the least direct gap 4.61 eV, as in HSE06. That is also its band gap.", "The transition across r²SCAN+rVV10's least direct gap, at Γ, is forbidden or nearly so: its Kane energy 2|p|²/m is under 0.01 eV. The first transition at that point whose mean Kane energy is 1 eV or more lies 0.49 eV higher.", "Direct absorption that is under 1 per μm, but can still matter in a thick piece, begins at the least direct gap of 4.61 eV.", "Up to 12 eV, the mean ε₂, smoothed by 0.1 eV, has peaks of 0.45 at 6.1 eV and 7.5 at 9.4 eV."]}, "run_times": {"this_property": ["HSE06 single point with band energies (9 atoms, 3×3×3 k-mesh, bands at 3 k-points): 20 s on 16 vCPUs (AMD EPYC).", "r²SCAN+rVV10 single point with independent-particle optics (9 atoms, 4×4×4 k-mesh, 78 bands, k·p interpolation between the k-points): 19 s on 4 vCPUs (Intel Xeon).", "r²SCAN+rVV10 single point with independent-particle optics (9 atoms, 4×4×4 k-mesh, 1 k-point for the optics, 23 empty bands): 13 s on 4 vCPUs (Intel Xeon).", "Together these used 7.5 vCPU-minutes."]}}